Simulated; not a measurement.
{"formula": "Nb3As", "space_group": "P4_2/n", "property": "surface energy and work function", "of": {"face": "(0 0 1)", "termination": "2 Nb, with NbAs at 1.11 Å beneath it as cut"}, "method": {"name": "r²SCAN on a slab", "program": "dft", "known_error": "In our r²SCAN tests, work functions were 0.2 eV too low on average and up to 0.7 (37 faces of 16 crystals), and five elements' mean surface energies within 21% of measurement; compounds' are untested."}, "notes": ["The surface stress is rough: in our test on one face of a metal, it went from 0.8 to 1.9 N/m with the mesh and the thickness.", "The cut parts a slightly buckled plane of atoms, and a face that ends in the whole plane can have very different values.", "The cut breaks 41.4 Nb–Nb (2.92 to 3.56 Å) and 15.1 Nb–As (2.64 to 2.69 Å) bonds per nm², for the two new faces together.", "The slab is bare and stoichiometric. A learned potential (PET-OMat) chose its cut and starting positions, from which r²SCAN relaxed it. A reconstruction may have been missed, and no other thickness was tried."], "caution": "The crystal's structure or ground state is in some doubt; see the notes after the results.", "structure": {"origin_choice": 2, "cell": {"a": 10.307, "c": 5.229}, "sites": [["Nb", "8g", 0.0362, 0.5559, 0.2394], ["Nb", "8g", 0.1011, 0.2384, 0.0196], ["Nb", "8g", 0.1563, 0.6657, 0.7264], ["As", "8g", 0.0436, 0.2286, 0.521]], "relaxed_in": "r²SCAN", "starting_structure": "a measured one from the Crystallography Open Database", "slab": {"atoms": 64, "thickness_A": 10.5, "surface_cell": {"a": 10.31, "b": 10.31, "gamma": 90.0}}}, "values": {"surface_energy_J_per_m2": 2.29, "work_function_eV": 3.45, "tensile_surface_stress_averaged_over_directions_N_per_m": 1.8, "outer_atoms_move_out_from_slab_middle_A": {"Nb": {"least": -0.24, "greatest": -0.12}}}, "ground_state": {"method": "r²SCAN", "program": "dft", "energy_above_hull_meV_per_atom": 0, "magnetic_order": "none"}, "notes_on_the_results": {"notes": ["Another cut of this face gives 2.19 J/m².", "The remaining notes are on the crystal's structure and ground state.", "Learned potentials relaxed some other structures of this formula and put them higher, and DFT didn't calculate them, so one may still be lower."]}, "run_times": {"this_property": ["The learned potential PET-OMat, first guess at the structure, which DFT may not use (32 atoms): 17 s on 4 vCPUs (AMD EPYC).", "The learned potential PET-OMat, screening and relaxations of candidate slabs, 4 runs: from 67 s (at most 112 atoms, 1 face) to 3.3 min (at most 112 atoms, 10 faces) on 16 vCPUs (AMD EPYC), summing to 8.9 min.", "r²SCAN relaxation in a fixed cell (64 atoms, 21 k-points, cell with vacuum, 7 steps): 94 s on 16 vCPUs (AMD EPYC).", "r²SCAN single point (64 atoms, 44 k-points, cell with vacuum): 99 s on 16 vCPUs (Intel Xeon).", "r²SCAN single point (32 atoms, 396 k-points): 3.1 min on 4 vCPUs (AMD EPYC 9R45).", "r²SCAN relaxation in a fixed cell, 4 runs (cell with vacuum): from 71 s (32 atoms, 28 k-points, 7 steps) to 2.1 min (64 atoms, 16 k-points, 8 steps) on 16 vCPUs, summing to 6.3 min.", "r²SCAN single point, 2 runs (32 atoms): 5 s (462 k-points) and 5 s (66 k-points, cell with vacuum) on one H100 GPU.", "r²SCAN single point, 3 runs (cell with vacuum): from 59 s to 75 s (both of those: 64 atoms, 36 k-points) on 16 vCPUs (AMD EPYC), summing to 3.3 min.", "r²SCAN single point (32 atoms, 468 k-points): 82 s on 4 vCPUs (AMD EPYC 9R45).", "Together these used 6.1 vCPU-hours and 10 s of an H100.", "These runs were for 5 cuts of its faces together."]}}